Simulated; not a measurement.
{"formula": "RbTlGe2Br6", "space_group": "C2/c", "property": "orbital make-up of the electronic states", "method": {"name": "r²SCAN+rVV10, with Löwdin's projections of the states", "program": "our DFT code", "known_error": "In our tests on 61 crystals, our DFT code and VASP agreed within 0.05 eV on a centre and 1 point on a share nine times in ten, but another choice of orbitals often changes a share by 10 to 60% of itself, and typically moves a centre by 0.1 eV, or by 0.3 for an early metal's d and 0.7 for a metal's p."}, "notes": ["Our DFT code projects the states on free atoms' orbitals, made orthogonal by Löwdin's method, and our own script averages over energy, so counts and shares are approximate.", "A shell's centre is the mean energy of the middle 80% of its filled states, over all its element's atoms, and its marks are the means around their 10% and 90% points. Its count includes its share of the bonds, so a formally empty shell has one too.", "Energies are from the valence-band top, and states are counted down to −17 eV. A shell may have gaps between its marks, so its centre is a mean and needn't be a level. Weight in a distant band can pull a mark far out, and the centre too.", "The shares of the highest filled and the lowest empty state are means over any states that are degenerate with them. Those within 0.3 eV can differ, since a flatter band nearby can outweigh that state.", "The rest of the states lies in shells that aren't named, such as most elements' outer s, or in no orbital, as between the atoms. Most metals' empty p shells aren't projected on, so their neighbours' counts and shares take in part of that weight.", "These states are calculated without spin–orbit coupling, which would split Br 4p, Rb 4p and Tl 6p.", "The remaining notes are on the crystal's structure and ground state.", "Without spin–orbit coupling, the gap in r²SCAN+rVV10 of a halide of Tl or Pb is typically about 10% too narrow."], "caution": "The crystal's structure or ground state is in some doubt; see the notes after the results.", "values": {"filled_shells": {"Rb 4p": {"electrons_per_atom": 6.0, "centre_eV": -9.7, "lower_mark_eV": -9.7, "upper_mark_eV": -9.7}, "Tl 6s": {"electrons_per_atom": 2.0, "centre_eV": -3.61, "lower_mark_eV": -4.6, "upper_mark_eV": -0.8}, "Tl 6p": {"electrons_per_atom": 0.8, "centre_eV": null, "lower_mark_eV": null, "upper_mark_eV": -1.0}, "Ge 4s": {"electrons_per_atom": 1.8, "centre_eV": -5.78, "lower_mark_eV": -10.0, "upper_mark_eV": -0.3}, "Ge 4p": {"electrons_per_atom": 1.8, "centre_eV": null, "lower_mark_eV": null, "upper_mark_eV": -0.4}, "Br 4p": {"electrons_per_atom": 5.3, "centre_eV": -1.76, "lower_mark_eV": -3.8, "upper_mark_eV": -0.6}}, "shares_within_0.3_eV_of_the_valence_band_top_percent": {"Br 4p": 66, "Ge 4s": 16, "Ge 4p": 13, "Tl 6s": 3, "Tl 6p": 1, "the rest": 1}, "shares_within_0.3_eV_of_the_conduction_band_bottom_percent": {"Ge 4p": 59, "Br 4p": 22, "Tl 6p": 6, "Ge 4s": 3, "the rest": 10}, "shares_of_the_highest_filled_state_percent": {"Br 4p": 64, "Ge 4s": 19, "Ge 4p": 13, "Tl 6s": 3, "the rest": 1}, "shares_of_the_lowest_empty_state_percent": {"Ge 4p": 63, "Br 4p": 21, "Tl 6p": 4, "Ge 4s": 3, "the rest": 9}}, "structure": {"cell": {"a": 10.511, "b": 15.156, "c": 11.46, "beta": 131.91}, "sites": [["Rb", "4e", 0, 0.0461, 0.25], ["Tl", "4e", 0, 0.7786, 0.25], ["Ge", "8f", 0.0463, 0.3676, 0.1251], ["Br", "8f", 0.1897, 0.0623, 0.6402], ["Br", "8f", 0.1224, 0.4023, 0.9648], ["Br", "8f", 0.1695, 0.2146, 0.1969]], "relaxed_in": "r²SCAN+rVV10", "starting_structure": "a calculated one from the Alexandria database"}, "ground_state": {"method": "r²SCAN+rVV10", "program": "our DFT code", "energy_above_hull_meV_per_atom": 36, "magnetic_order": "none"}, "notes_on_the_results": {"notes": ["Part of Tl 6p lies far down, among the s bands, which pull its lower mark down to −14.5 eV, and can pull its centre too, which comes out at −4.29 eV, so neither is given as a value.", "Part of Ge 4p lies far down, among the s bands, which pull its lower mark down to −12.9 eV, and can pull its centre too, which comes out at −3.34 eV, so neither is given as a value.", "The highest energy at which Rb 4p holds most of the states is −9.63 eV, and the next band begins 2.35 eV above that.", "The remaining notes are on the crystal's structure and ground state.", "The crystal's relaxation moved far from the starting structure."]}, "run_times": {"this_property": ["Our DFT code, r²SCAN+rVV10 single point with density of states (20 atoms, 3×3×3 k-mesh, 7×7×7 k-mesh for the density of states): 89 s on 16 vCPUs (Intel Xeon)."]}}